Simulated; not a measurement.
{"formula": "YNiRuB2", "space_group": "I-4m2", "property": "relaxed structure and formation energy", "method": {"name": "r²SCAN", "program": "dft", "known_error": "On alloys and other crystals with few anions or none in our tests, it missed measured formation enthalpies by 0.05 eV per atom and volumes by 1.5% on average. Its competing phases and elements may have used any of our builds. Put on one zero, their energies agreed within 0.13 meV per atom in nine of ten, but about one magnetic run in fifty ended in another state."}, "notes": ["A learned potential took the relaxation's first steps, and DFT finished it. No distortion of lower symmetry was looked for, except any that an order of spins or orbitals brings, so the crystal may be unstable against one.", "The hull is built from a list of measured and predicted phases of these elements, in the same method. Most of those were relaxed by a learned potential and then loosely by DFT, which in a few left the potential's cell as it was.", "In our tests the cohesive energies of 22 transition metals missed by 0.4 eV per atom on average, and a compound carries its elements' errors in proportion.", "The states at the Fermi level are averaged over about 0.1 eV.", "Our list of phases has no other structure of this formula, so none was compared."], "structure": {"cell": {"a": 3.67, "c": 9.578}, "sites": [["Y", "2a", 0, 0, 0], ["Ni", "2c", 0, 0.5, 0.25], ["Ru", "2d", 0, 0.5, 0.75], ["B", "4e", 0, 0, 0.3527]], "relaxed_in": "r²SCAN", "before_relaxation": {"source": "a calculated one from the Alexandria database", "space_group": "I-4m2", "cell": {"a": 3.687, "c": 9.582}, "sites": [["Y", "2a", 0, 0, 0], ["Ni", "2c", 0, 0.5, 0.25], ["Ru", "2d", 0, 0.5, 0.75], ["B", "4e", 0, 0, 0.3557]]}}, "values": {"formation_energy_eV_per_atom": -0.584, "energy_above_hull_meV_per_atom": 21, "cohesive_energy_eV_per_atom": 6.07, "band_gap_eV": 0.0, "states_at_fermi_level_per_eV_per_atom": 0.3, "unenhanced_sommerfeld_coefficient_mJ_per_K2_per_mol_of_atoms": 0.71, "density_g_per_cm3": 6.96, "volume_Å3_per_atom": 12.9, "magnetic_order": "none", "dimensions_of_bonding": 3, "is_polar": false, "nearest_neighbours_Å": {"Ni–B": 2.08, "Ru–B": 2.08, "Y–B": 2.95}, "neighbours": {"Y": "8 B at 2.95 Å, 4 Ni at 3.02 Å, 4 Ru at 3.02 Å and 4 Y at 3.67 Å [distorted YB₈ cube; 2 more B at 3.38 Å]", "Ni": "4 B at 2.08 Å, 4 Ru at 2.59 Å and 4 Y at 3.02 Å [NiB₄ tetrahedron, angles 103 to 124°]", "Ru": "4 B at 2.08 Å, 4 Ni at 2.59 Å and 4 Y at 3.02 Å [RuB₄ tetrahedron, angles 103 to 124°]", "B": "2 Ni at 2.08 Å, 2 Ru at 2.08 Å and 4 Y at 2.95 Å"}, "shortest_distances_of_other_pairs_Å": {"Ni–Ni": 3.67, "Ru–Ru": 3.67}, "lowest_mixture_of_other_formulas": [{"formula": "YNi2B2", "space_group": "C2/c", "share_of_atoms": 0.5, "formation_energy_eV_per_atom": -0.594, "structure_is_from": "the Materials Project"}, {"formula": "YRu2B2", "space_group": "Fddd", "share_of_atoms": 0.5, "formation_energy_eV_per_atom": -0.617, "structure_is_by_analogy": true}], "energy_above_that_mixture_meV_per_atom": 21}, "notes_on_the_results": {"notes": ["The formation energy is relative to hcp Y (ferromagnetic in r²SCAN, unlike the real metal; the moments lower that metal by about 40 meV per Y atom), ferromagnetic fcc Ni, hcp Ru and α-rhombohedral B.", "No lower state came from starting with parallel or opposed spins."]}, "run_times": {"relaxation_and_ground_state": ["The learned potential PET-OMat, first guess at the structure, which DFT may not use (5 atoms): 7 s on 4 vCPUs (AMD EPYC).", "r²SCAN single point, 9 runs: from 6 s (5 atoms, 512 k-points, light settings) to 21 s (10 atoms, 256 k-points, spin-polarised, light settings) on 4 vCPUs, summing to 1.8 min.", "r²SCAN single point (10 atoms, 288 k-points, spin-polarised, light settings): 11 s on 16 vCPUs (AMD EPYC).", "r²SCAN relaxation (5 atoms, 576 k-points, 7 steps): 14 s on 4 vCPUs (AMD EPYC).", "r²SCAN single point with band energies (5 atoms, 800 k-points, bands at 278 k-points): 15 s on 4 vCPUs (AMD EPYC).", "Together these used 13 vCPU-minutes."]}}